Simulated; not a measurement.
{"material": "amorphous SiO₂/largely crystalline HfO₂ with an oxide layer of 75% W and 25% Ce", "family": "dipole layers between amorphous silica and largely crystalline hafnia", "design": {"dopant": "W", "codopant": "Ce", "share": 25}, "added_cations_1e14_per_cm2": {"Ce": 1.81, "W": 5.44}, "method": "Learned potentials made this structure. NEP89 quenched the two films, and PET-MAD relaxed them, and then, with every mass set to 25 u, melted the middle of the stack at 5000 K, held it at 3200 K for 4.5 ps, cooled it to 1400 K in 9 ps and then to 100 K, and relaxed it. r²SCAN at 500 eV (PAW, Γ point, dipole correction) then relaxed it for up to 12 steps, towards 0.12 eV/Å. Atoms tagged 0 stayed where the potentials put them, and those tagged 2 moved as one body. The undoped stacks' and crystalline oxides' values were calculated beforehand in the DFT code, with the same PAW files. A threshold shift is the vacuum step of a blank, which is the same stack with a layer of HfO₂, less this stack's.", "check_against_measurements": "This method missed its check: for six elements, differences between mean shifts were 0.32 V off, where 0.25 was allowed and predicting no change gives 0.44. That supports a large change's direction, and not its size. The other quantities are unchecked. No measured shift was compared for Ce. No measured shift was compared for W.", "limits": "There is no silicon channel, gate metal or fixed charge, and the layer was put at the interface by hand. The potentials have no explicit long-range electrostatics. PET-MAD's energies favour large dipoles more than r²SCAN's do, so it probably exaggerates differences between layers. The slab's free faces can set its gap. The melt's height is fixed by an assumed volume for each oxide, which the added thickness mostly repeats.", "note": "This is one small glass. Its step scatters from glass to glass by 0.6 to 1.2 V, depending on the layer, so only the mean of many is a prediction. A state's shares are as the DFT code divides it among the atoms, and another division would give other shares.", "zero_of_the_shifts": "The blank only adds HfO₂ to HfO₂, which should shift nothing, yet its vacuum step lies 0.26 ± 0.05 V from that of the stack with no layer, for an unknown cause. So the zero of these shifts is unsure by about that much, and those from the blank were mostly more negative than the measured ones.", "threshold_shift_of_all_cells_V": {"mean": -0.38, "standard_error": 0.066, "cells": 123, "mean_from_the_stack_with_no_layer": -0.108}, "r2SCAN": {"vacuum_step_hafnia_less_silica_eV": 0.264, "slab_gap_eV": 0.422, "highest_filled_state_shares": {"Si": 0.0, "O": 0.95, "Hf": 0.04, "W": 0.0, "Ce": 0.0}, "lowest_empty_state_shares": {"Si": 0.0, "O": 0.03, "Hf": 0.0, "W": 0.0, "Ce": 0.97}, "threshold_shift_V": -2.13, "largest_force_left_eV_per_angstrom": 0.614, "dopants": {"Ce": {"effective_coordination_number": 4.05, "oxygen_bond_angstrom": 2.161, "share_of_its_oxygens_on_Si": 0.56, "share_of_its_oxygens_on_Hf": 0.11}, "W": {"effective_coordination_number": 4.28, "oxygen_bond_angstrom": 1.817, "share_of_its_oxygens_on_Si": 0.23, "share_of_its_oxygens_on_Hf": 0.42}}, "Si_O_Si_bridges": 43, "oxygens_on_one_Si": 10, "O_O_bonds": 0}, "structure_from_the_learned_potentials": {"cell_angstrom": [10.5, 10.5, 31.0], "elements": "Si O O O O Si O Si O O O O O O O O Si O O O O Si Si O Si Si Si Si O O O O O O O O O Si O O O Si Si O O O Si O Si Si Si Si O O Si O O O O O O O Si Si O O Si Si O Si O O O O O O O Hf O O O O O O Hf Hf Hf Hf Hf Hf Hf O O Hf Hf Hf Hf Hf Hf Hf Hf Hf Hf O O O O O Hf O O O Hf O O Hf O O O O O O O O O O O O O Hf O O Hf O O O O O Hf O O O O O O O W O O O O O O O W O O W O O O O O O W W Ce W O O O O O Ce", "tags": "000001100110010111111111100010001000000110111110011101001001010011111110221112121112121112222121111112212212211121221112221222122211222211122112111111111111111111111111111111", "positions_angstrom": [[9.438, 1.567, 7.604], [3.667, 6.087, 7.764], [10.252, 8.343, 5.984], [7.912, 2.169, 7.757], [0.241, 3.894, 8.885], [1.999, 5.417, 13.988], [8.824, 9.607, 13.074], [0.986, 3.529, 7.512], [6.335, 0.138, 7.519], [6.493, 5.388, 11.639], [5.547, 0.402, 11.813], [3.45, 8.221, 9.287], [4.907, 9.695, 5.627], [1.438, 2.353, 10.911], [9.073, 8.654, 8.483], [0.868, 9.09, 13.621], [7.104, 5.342, 13.126], [6.64, 8.461, 14.604], [5.952, 5.852, 14.15], [5.295, 7.634, 12.13], [0.627, 4.964, 11.087], [9.5, 6.345, 14.315], [9.108, 9.796, 11.502], [2.045, 4.063, 13.035], [9.976, 4.854, 9.929], [6.342, 1.71, 7.874], [2.511, 9.424, 8.697], [1.383, 8.343, 6.187], [9.508, 7.814, 14.97], [2.467, 2.821, 7.634], [5.47, 8.047, 7.567], [5.261, 2.635, 7.058], [7.712, 1.942, 11.646], [9.355, 0.16, 6.824], [1.267, 4.969, 6.838], [10.402, 2.577, 6.748], [9.43, 6.233, 9.224], [3.481, 10.419, 6.039], [10.253, 1.352, 8.998], [1.774, 10.333, 9.796], [5.181, 6.386, 9.741], [2.72, 5.62, 6.517], [0.973, 3.577, 11.923], [8.728, 4.1, 10.647], [6.108, 1.63, 9.515], [4.38, 7.571, 15.825], [4.358, 0.249, 12.917], [7.583, 8.795, 6.239], [6.082, 9.27, 6.703], [6.731, 0.938, 10.862], [6.088, 6.805, 11.001], [8.859, 7.661, 9.727], [2.229, 6.995, 5.753], [10.303, 0.373, 11.389], [9.071, 9.065, 6.895], [2.196, 9.582, 5.468], [2.257, 5.017, 15.528], [1.453, 8.596, 7.793], [3.56, 4.339, 5.851], [7.362, 7.52, 10.292], [3.37, 10.364, 7.679], [9.717, 8.377, 10.919], [4.518, 7.212, 8.576], [3.714, 2.834, 6.538], [7.788, 10.194, 10.632], [7.701, 3.863, 13.261], [9.887, 9.214, 14.237], [8.558, 3.23, 12.036], [2.976, 0.014, 12.096], [0.734, 1.031, 10.256], [10.078, 3.035, 12.587], [3.457, 1.497, 5.608], [0.346, 9.791, 23.505], [3.851, 2.017, 23.713], [0.24, 5.14, 17.227], [9.251, 8.659, 17.895], [5.549, 0.618, 21.699], [7.349, 0.545, 25.094], [7.892, 6.429, 20.915], [7.345, 9.791, 23.507], [2.085, 0.707, 21.654], [5.564, 3.323, 21.879], [0.48, 0.863, 19.735], [5.597, 6.952, 25.525], [7.262, 4.631, 21.45], [3.849, 0.543, 25.092], [9.074, 2.036, 19.81], [7.359, 10.064, 21.374], [1.976, 7.259, 20.2], [2.097, 8.382, 23.99], [9.098, 3.135, 24.009], [9.096, 4.509, 25.478], [2.099, 1.695, 25.529], [9.162, 7.673, 19.869], [5.598, 8.382, 23.989], [0.362, 10.056, 21.357], [1.997, 2.081, 20.061], [5.626, 2.032, 20.241], [5.945, 7.247, 20.362], [3.878, 4.954, 21.432], [3.773, 10.079, 21.365], [7.347, 5.801, 25.104], [3.847, 5.802, 25.103], [5.627, 5.86, 21.895], [9.097, 6.951, 25.524], [5.596, 9.756, 25.456], [0.462, 8.689, 19.877], [2.095, 4.509, 25.478], [5.599, 3.134, 24.01], [3.384, 9.054, 19.513], [9.078, 0.933, 18.015], [3.816, 1.127, 19.867], [0.347, 5.801, 25.102], [2.203, 3.375, 21.699], [3.846, 4.542, 23.524], [0.348, 0.545, 25.092], [0.259, 3.304, 19.946], [7.356, 8.708, 19.885], [2.058, 3.04, 17.808], [0.346, 4.543, 23.523], [5.597, 4.51, 25.478], [7.348, 4.544, 23.523], [2.157, 8.636, 21.823], [0.348, 2.02, 23.714], [9.1, 9.754, 25.457], [2.096, 6.951, 25.523], [3.95, 6.664, 20.266], [3.848, 7.265, 23.708], [0.347, 7.265, 23.706], [9.098, 8.38, 23.99], [9.116, 0.765, 21.454], [9.151, 8.713, 21.783], [2.1, 3.134, 24.009], [9.099, 1.694, 25.531], [7.347, 7.264, 23.706], [7.35, 2.019, 23.715], [7.159, 1.736, 15.501], [9.105, 3.711, 21.887], [0.464, 4.633, 21.416], [5.6, 1.694, 25.532], [2.099, 9.756, 25.458], [6.185, 5.43, 19.33], [7.213, 0.852, 19.806], [3.843, 9.79, 23.504], [4.312, 3.778, 19.718], [8.952, 5.25, 15.378], [3.849, 8.448, 17.802], [2.396, 7.366, 17.769], [0.469, 5.98, 13.804], [2.099, 5.279, 19.16], [2.088, 5.911, 21.777], [2.961, 6.627, 13.436], [0.043, 6.256, 20.348], [6.941, 9.891, 16.911], [8.684, 10.062, 17.02], [9.019, 3.358, 17.938], [4.472, 1.32, 14.08], [1.986, 4.755, 17.45], [6.865, 4.639, 16.969], [8.4, 6.347, 13.128], [7.372, 3.28, 19.96], [8.587, 6.222, 18.336], [5.516, 8.652, 21.785], [3.911, 9.993, 16.923], [5.421, 4.301, 18.158], [8.733, 4.902, 17.202], [5.541, 1.07, 16.0], [5.211, 7.625, 14.252], [5.543, 2.479, 17.978], [5.414, 7.785, 18.306], [4.252, 9.245, 13.696], [9.685, 10.278, 15.459], [4.052, 4.986, 17.284], [2.422, 8.504, 12.342]]}, "structure_after_r2SCAN": {"cell_angstrom": [10.5, 10.5, 31.0], "elements": "Si O O O O Si O Si O O O O O O O O Si O O O O Si Si O Si Si Si Si O O O O O O O O O Si O O O Si Si O O O Si O Si Si Si Si O O Si O O O O O O O Si Si O O Si Si O Si O O O O O O O Hf O O O O O O Hf Hf Hf Hf Hf Hf Hf O O Hf Hf Hf Hf Hf Hf Hf Hf Hf Hf O O O O O Hf O O O Hf O O Hf O O O O O O O O O O O O O Hf O O Hf O O O O O Hf O O O O O O O W O O O O O O O W O O W O O O O O O W W Ce W O O O O O Ce", "tags": "000001100110010111111111100010001000000110111110011101001001010011111110221112121112121112222121111112212212211121221112221222122211222211122112111111111111111111111111111111", "positions_angstrom": [[9.438, 1.567, 7.604], [3.667, 6.087, 7.764], [10.252, 8.343, 5.984], [7.912, 2.169, 7.757], [0.241, 3.894, 8.885], [2.152, 5.46, 13.902], [8.904, 9.655, 13.084], [0.986, 3.529, 7.512], [6.335, 0.138, 7.519], [6.546, 5.428, 11.652], [5.61, 0.46, 11.822], [3.45, 8.221, 9.287], [4.907, 9.695, 5.627], [1.477, 2.378, 10.864], [9.073, 8.654, 8.483], [0.948, 9.134, 13.555], [7.256, 5.409, 13.098], [6.82, 8.704, 14.643], [6.212, 6.008, 14.186], [5.41, 7.717, 12.14], [0.659, 4.986, 11.058], [9.666, 6.377, 14.221], [9.157, 9.812, 11.509], [2.158, 4.093, 12.954], [9.99, 4.864, 9.927], [6.342, 1.71, 7.874], [2.511, 9.424, 8.697], [1.383, 8.343, 6.187], [9.626, 7.831, 14.89], [2.467, 2.821, 7.634], [5.47, 8.047, 7.567], [5.261, 2.635, 7.058], [7.766, 1.96, 11.686], [9.355, 0.16, 6.824], [1.267, 4.969, 6.838], [10.402, 2.577, 6.748], [9.43, 6.233, 9.224], [3.481, 10.419, 6.039], [10.253, 1.352, 8.998], [1.821, 10.35, 9.81], [5.165, 6.408, 9.77], [2.72, 5.62, 6.517], [1.043, 3.608, 11.889], [8.759, 4.096, 10.649], [6.149, 1.646, 9.519], [4.565, 7.688, 15.768], [4.514, 0.363, 13.01], [7.583, 8.795, 6.239], [6.082, 9.27, 6.703], [6.794, 0.974, 10.869], [6.12, 6.831, 11.001], [8.869, 7.665, 9.726], [2.229, 6.995, 5.753], [10.359, 0.382, 11.382], [9.071, 9.065, 6.895], [2.196, 9.582, 5.468], [2.512, 5.078, 15.414], [1.453, 8.596, 7.793], [3.56, 4.339, 5.851], [7.358, 7.544, 10.239], [3.37, 10.364, 7.679], [9.722, 8.384, 10.915], [4.518, 7.212, 8.576], [3.714, 2.834, 6.538], [7.843, 10.23, 10.634], [7.788, 3.912, 13.272], [9.981, 9.273, 14.249], [8.627, 3.247, 12.051], [3.09, 0.179, 12.234], [0.761, 1.052, 10.244], [10.158, 3.057, 12.573], [3.457, 1.497, 5.608], [0.616, 10.052, 23.477], [4.12, 2.278, 23.686], [0.507, 5.289, 17.067], [9.366, 8.929, 17.79], [5.82, 0.871, 21.697], [7.618, 0.806, 25.066], [8.134, 6.662, 20.804], [7.614, 10.052, 23.479], [2.346, 0.947, 21.646], [5.827, 3.586, 21.853], [0.749, 1.089, 19.727], [5.866, 7.213, 25.497], [7.533, 4.883, 21.417], [4.118, 0.805, 25.065], [9.345, 2.252, 19.809], [7.63, 10.288, 21.35], [2.208, 7.488, 20.18], [2.367, 8.644, 23.962], [9.367, 3.397, 23.982], [9.365, 4.771, 25.451], [2.368, 1.956, 25.501], [9.404, 7.92, 19.742], [5.867, 8.643, 23.962], [0.623, 10.27, 21.32], [2.262, 2.299, 20.072], [5.899, 2.275, 20.242], [6.184, 7.487, 20.307], [4.143, 5.192, 21.406], [4.049, 10.341, 21.366], [7.616, 6.063, 25.076], [4.116, 6.063, 25.076], [5.893, 6.111, 21.833], [9.366, 7.212, 25.497], [5.865, 10.017, 25.429], [0.711, 8.924, 19.802], [2.365, 4.771, 25.45], [5.868, 3.395, 23.982], [3.669, 9.338, 19.489], [9.359, 1.121, 18.042], [4.09, 1.372, 19.86], [0.616, 6.062, 25.075], [2.481, 3.628, 21.678], [4.115, 4.803, 23.496], [0.618, 0.806, 25.065], [0.541, 3.528, 19.94], [7.595, 8.942, 19.85], [2.307, 3.192, 17.754], [0.616, 4.804, 23.495], [5.866, 4.771, 25.45], [7.617, 4.805, 23.496], [2.411, 8.879, 21.779], [0.617, 2.281, 23.686], [9.37, 10.016, 25.43], [2.366, 7.212, 25.495], [4.181, 6.892, 20.224], [4.117, 7.526, 23.68], [0.616, 7.526, 23.678], [9.367, 8.642, 23.962], [9.389, 0.998, 21.455], [9.413, 8.945, 21.726], [2.369, 3.395, 23.982], [9.368, 1.955, 25.504], [7.616, 7.526, 23.679], [7.619, 2.281, 23.687], [7.777, 1.299, 15.666], [9.368, 3.969, 21.857], [0.718, 4.877, 21.386], [5.87, 1.955, 25.504], [2.368, 10.018, 25.43], [6.42, 5.673, 19.237], [7.491, 1.098, 19.819], [4.112, 10.051, 23.477], [4.581, 4.011, 19.67], [9.137, 5.293, 15.29], [4.075, 8.711, 17.81], [2.647, 7.638, 17.736], [0.637, 6.029, 13.719], [2.322, 5.494, 19.045], [2.344, 6.142, 21.73], [3.09, 6.686, 13.328], [0.292, 6.5, 20.314], [6.976, 10.09, 17.252], [8.735, 10.388, 16.975], [9.3, 3.55, 17.97], [4.764, 1.355, 14.194], [2.255, 4.896, 17.375], [7.138, 4.77, 16.927], [8.593, 6.347, 12.997], [7.626, 3.528, 19.933], [8.895, 6.394, 18.248], [5.773, 8.894, 21.748], [4.146, 10.19, 16.783], [5.682, 4.511, 18.109], [9.022, 5.044, 17.146], [5.853, 1.165, 16.138], [5.458, 7.767, 14.261], [5.82, 2.658, 17.945], [5.613, 7.945, 18.227], [4.376, 9.328, 13.699], [9.88, 10.309, 15.46], [4.298, 5.16, 17.205], [2.59, 8.632, 12.422]]}, "run_times": ["melt and quench of 2 cells with the learned potential PET-MAD, 64 runs (174 atoms): 2,205 to 5,605 s each on 4 vCPUs (AMD EPYC, Intel Xeon).", "r²SCAN relaxation, 128 runs (174 atoms): 479 to 16,549 s each on 16 vCPUs (AMD EPYC, Intel Xeon).", "HSE06 single point, 4 runs (174 atoms): 662 to 1,140 s each on 16 vCPUs (AMD EPYC, Intel Xeon)."]}